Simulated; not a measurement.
{"formula": "MgS", "space_group": "F-43m", "property": "point defect", "of": {"defect": "Li on Mg's site"}, "method": {"name": "HSE06 supercell at one k-point, with the atoms held where r²SCAN left them after a search in PBEsol, and corrected for its size", "program": "VASP 6.6.1, with our DFT code for the band gap and the permittivities, and pydefect 0.10.1 for the correction", "known_error": "Only two deep acceptors' levels were checked, which were 0.06 and 0.13 eV deeper than measured; it binds localised holes less deeply than our study in r²SCAN, by up to 2 eV in the widest gaps."}, "notes": ["This Li has no valence electron left to give once the defect's charge is −1, so at +1 the further holes are on the host's atoms. Only the nearest neighbours are listed, so longer bonds may be left out.", "The remaining notes are on the crystal's structure and ground state.", "The gap in r²SCAN is typically 20 to 30% too narrow, by our tests."], "caution": "Some of these results are doubtful; see the notes after them.", "structure": {"cell": {"a": 5.663}, "sites": [["Mg", "4a", 0, 0, 0], ["S", "4c", 0.25, 0.25, 0.25]], "relaxed_in": "r²SCAN", "starting_structure": "a calculated one from the Open Quantum Materials Database"}, "values": {"host_band_gap_eV": 4.53, "stable_charges": [1, -1], "transition_levels": [{"charges": "+1/-1", "above_valence_band_eV": 0.95, "below_conduction_band_eV": 3.57}]}, "ground_state": {"method": "r²SCAN", "program": "our DFT code", "energy_above_hull_meV_per_atom": 31, "magnetic_order": "none"}, "notes_on_the_results": {"notes": ["Charges from +3 to −1 were calculated, in a supercell of 54 atoms whose images lie 12.0 Å apart. There, at one mean-value k-point, away from Γ, VASP relaxed 16 defect structures with PBEsol, and then, with r²SCAN, the best at each charge that the defect held. A relaxation stops, often at its first step in the second functional, once it is predicted to gain under 4 meV more in the first or 8 meV in the second, and that gain is counted. One that runs out of steps may have up to 50 meV left. The size correction (after Kumagai and Oba) uses a static permittivity of 6.2.", "VASP then ran HSE06 on three of the defect's structures and on the perfect cell, with the atoms held. Those are the states that were stable in r²SCAN or might become so, and the hybrid hasn't tested any other charge. The valence-band top is the perfect cell's highest level, moved by r²SCAN's step from its k-point to the true top, and the gap of 4.5 eV is HSE06's by our DFT code.", "As the Fermi level rises through the gap, the defect's charge goes from +1 to −1. (+1/−1) lies 0.95 eV above the valence-band top and 3.57 eV below the conduction-band bottom. It takes more than one electron at once (negative U), and there the charge 0 lies 0.14 eV higher.", "Counting from the valence-band top, the study from r²SCAN's energies, in the same gap, has (+1/0) unsettled at 0.22 eV; (0/−1) at 1.47 eV. That study's energy at a charge of 0 isn't plain r²SCAN's, whose self-interaction tends to spread a carrier. The trapped hole's energy is taken from its orbital, as calculated in the same structure without that carrier.", "At a charge of −1, it has 4 S at 2.43 to 2.46 Å, where Mg had 4 S at 2.45 Å. At a charge of +1, it has 4 S at 2.33 to 2.46 Å, where Mg had 4 S at 2.45 Å, and lies 0.5 Å off the site, and 2 S atoms have moved 1.0 Å off their sites, and two S have formed a bond of 2.12 Å.", "With self-interaction taken out, the study in r²SCAN traps a hole 1.47 eV from the valence-band top, at a charge of 0. Methods can differ by half an eV or more on such a carrier, even on one structure.", "HSE06 often makes so wide a gap too narrow, by a few tenths of an eV or, in the widest, by over 2 eV, so levels may lie further from one edge or both than is given, and one just inside the true gap may be missed.", "The remaining notes are on the crystal's structure and ground state.", "The crystal lies 31 meV per atom above another structure of this formula, a measured one (COD 9008672) in space group Fm-3m."]}, "run_times": {"this_property": ["Our DFT code, r²SCAN single point (2 atoms, 6×6×6 k-mesh): 3 s on 4 vCPUs (Intel Xeon Platinum 8488C).", "Our DFT code, HSE06 single point with band energies (2 atoms, 5×5×5 k-mesh, bands at 2 k-points): 6 s on 16 vCPUs (AMD EPYC).", "Our DFT code, r²SCAN single point with band energies (2 atoms, 7×7×7 k-mesh, bands at 4 k-points): 3 s on 4 vCPUs (AMD EPYC 9R45).", "Our DFT code, r²SCAN DFPT Γ-point phonons, permittivity and Born charges with their ground state (2 atoms, 6×6×6 k-mesh, further k-points of its own for the field's response): 6 s on 4 vCPUs (Intel Xeon 6975P-C).", "pydefect, finite-size charge corrections, 22 runs: 2 to 4 s each on 4 vCPUs (AMD EPYC), summing to 48 s.", "Its runs, timed or not, include those on the perfect crystal, and the semilocal search for the defect's structures."]}}